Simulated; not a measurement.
{"formula": "BaAu4Sn12", "space_group": "Im-3", "property": "relaxed structure and formation energy", "method": {"name": "r²SCAN", "program": "our DFT code", "known_error": "On alloys and other crystals with few anions or none in our tests, it missed measured formation enthalpies by 0.05 eV per atom and volumes by 1.5% on average. Its competing phases and elements may have used any of our builds. Put on one zero, their energies agreed within 0.13 meV per atom in nine of ten, but about one magnetic run in fifty ended in another state."}, "notes": ["A learned potential took the relaxation's first steps, and DFT finished it. No distortion of lower symmetry was looked for, except any that an order of spins or orbitals brings, so the crystal may be unstable against one.", "The values with spin–orbit coupling rest on a further run, with no atom moved. All the others leave it out. In our tests on six compounds, our DFT code and VASP differed by 0.01 eV per atom on average in the coupling's effect on the formation energy.", "The hull is built from a list of measured and predicted phases of these elements, in the same method. Most of those were relaxed by a learned potential and then loosely by DFT, which in a few left the potential's cell as it was.", "In our tests the cohesive energies of 22 transition metals missed by 0.4 eV per atom on average, and a compound carries its elements' errors in proportion.", "The states at the Fermi level are averaged over about 0.1 eV.", "The formation energy is relative to bcc Ba, fcc Au and grey Sn.", "Our list of phases has no other structure of this formula, so none was compared.", "r²SCAN puts grey tin, the reference for Sn, about 0.1 eV per atom too far below white tin, the metal (against the real difference in Mehl et al., arXiv:2010.07168). So a metal's formation energy can be about 0.1 eV too high for each Sn atom, as our fit to measured intermetallics also finds, with a wide scatter. That changes its energy above the hull only where elemental Sn is a competing phase."], "structure": {"cell": {"a": 9.666}, "sites": [["Ba", "2a", 0, 0, 0], ["Au", "8c", 0.25, 0.25, 0.25], ["Sn", "24g", 0, 0.1553, 0.3512]], "relaxed_in": "r²SCAN", "before_relaxation": {"source": "a calculated one from the Open Quantum Materials Database", "space_group": "Im-3", "cell": {"a": 9.742}, "sites": [["Ba", "2a", 0, 0, 0], ["Au", "8c", 0.25, 0.25, 0.25], ["Sn", "24g", 0, 0.1552, 0.3508]]}}, "values": {"formation_energy_eV_per_atom": -0.229, "energy_above_hull_meV_per_atom": 0, "cohesive_energy_eV_per_atom": 3.46, "band_gap_eV": 0.0, "states_at_fermi_level_per_eV_per_atom": 0.33, "unenhanced_sommerfeld_coefficient_mJ_per_K2_per_mol_of_atoms": 0.77, "density_g_per_cm3": 8.64, "volume_Å3_per_atom": 26.56, "magnetic_order": "none", "formation_energy_with_spin_orbit_eV_per_atom": -0.243, "band_gap_with_spin_orbit_eV": 0.0, "states_at_fermi_level_with_spin_orbit_per_eV_per_atom": 0.34, "dimensions_of_bonding": 3, "is_polar": false, "nearest_neighbours_Å": {"Au–Sn": 2.76, "Ba–Sn": 3.71}, "neighbours": {"Ba": "12 Sn at 3.71 Å", "Au": "6 Sn at 2.76 Å [octahedron, angles 82 to 98°]", "Sn": "2 Au at 2.76 Å, 2 Sn at 2.88 and 3.00 Å and 1 Ba at 3.71 Å [4 more Sn at 3.63 Å]"}, "lowest_mixture_of_other_formulas": [{"formula": "Sn", "share_of_atoms": 0.412}, {"formula": "Au2Sn3", "space_group": "Pnma", "share_of_atoms": 0.294, "formation_energy_eV_per_atom": -0.115, "structure_is_from": "our own calculations"}, {"formula": "BaAu2Sn2", "space_group": "P4/nmm", "share_of_atoms": 0.294, "formation_energy_eV_per_atom": -0.641}], "energy_above_that_mixture_meV_per_atom": -6}, "notes_on_the_results": {"notes": ["The relaxed crystal is itself among the listed phases, one from OQMD.", "No moments survive from a start with parallel spins."]}, "run_times": {"relaxation_and_ground_state": ["The learned potential PET-MAD, first guess at the structure, which DFT may not use (17 atoms): 12 s on 4 vCPUs (AMD EPYC).", "Our DFT code, r²SCAN single point, 4 runs (17 atoms): from 10 s (3×3×3 k-mesh, spin-polarised) to 44 s (6×6×6 k-mesh) on 4 vCPUs, summing to 90 s.", "Our DFT code, r²SCAN relaxation (17 atoms, 5×5×5 k-mesh, 4 steps): 41 s on 4 vCPUs (Intel Xeon Platinum 8124M).", "Our DFT code, r²SCAN single point with band energies (17 atoms, 5×5×5 k-mesh, bands at 35 k-points): 56 s on 4 vCPUs (Intel Xeon Platinum 8488C).", "Our DFT code, r²SCAN single point with density of states (17 atoms, 4×4×4 k-mesh, 8×8×8 k-mesh for the density of states): 39 s on 4 vCPUs (Intel Xeon 6975P-C).", "Our DFT code, r²SCAN+SOC single point with density of states (17 atoms, 4×4×4 k-mesh, 8×8×8 k-mesh for the density of states): 59 s on 4 vCPUs (AMD EPYC 9R45).", "Together these used 20 vCPU-minutes."]}}